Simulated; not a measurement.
{"formula": "NaInSe2", "space_group": "R-3m", "property": "band gap under pressure", "method": {"name": "r²SCAN, from cells of slightly less and more volume with the shape and atoms relaxed, at 0 K", "program": "dft", "known_error": "In our tests of r²SCAN on nine mostly stiff crystals without moments, the gap's dE/d ln V was on average 1.0 eV from the measured one and its dE/dP 7 meV per GPa, though a soft crystal's error per GPa can be many times that."}, "notes": ["The remaining notes are on the crystal's structure and ground state.", "The gap in r²SCAN is typically 20 to 30% too narrow, by our tests."], "caution": "Some of these results are doubtful; see the notes after them.", "structure": {"cell": {"a": 3.997, "c": 20.886}, "sites": [["Na", "3a", 0, 0, 0], ["In", "3b", 0, 0, 0.5], ["Se", "6c", 0, 0, 0.2405]], "relaxed_in": "r²SCAN", "starting_structure": "a measured one from the Crystallography Open Database"}, "values": {"gap_slope_with_pressure_meV_per_GPa": 3.9, "gap_slope_with_log_volume_eV": -0.16, "least_direct_gap_slope_with_log_volume_eV": -0.69, "hydrostatic_bulk_modulus_GPa": 42.5}, "ground_state": {"method": "r²SCAN", "program": "dft", "energy_above_hull_meV_per_atom": 0, "band_gap_eV": 1.49, "magnetic_order": "none"}, "notes_on_the_results": {"notes": ["With 2% less and more volume (steps of 0.02 in ln V), and the shape and atoms relaxed, the pressure changes by +0.89 and −0.81 GPa, which is a bulk modulus of 42.5 GPa. Each 1% of volume changes a by 0.26% and c by 0.48%.", "The r²SCAN gap changes by +4 meV when squeezed and by −3 meV when stretched, so dE/d ln V is −0.16 eV and dE/dP is 3.9 meV per GPa.", "The least direct gap changes by +14 meV when squeezed and by −13 meV when stretched, so its dE/d ln V is −0.69 eV and its dE/dP is 16.2 meV per GPa.", "A slope of under 1 eV in the volume is within the method's error, so even its sign is unsure."]}, "run_times": {"this_property": ["r²SCAN relaxation in a fixed cell, 5 runs (4 atoms, 400 k-points): from 9 s to 15 s (both of those: 2 steps) on 4 vCPUs (AMD EPYC), summing to 62 s.", "r²SCAN single point with band energies, 3 runs (4 atoms, 108 k-points): from 6 s to 12 s (both of those: bands at 48 k-points) on 4 vCPUs (AMD EPYC), summing to 24 s.", "Together these used 5.7 vCPU-minutes."]}}